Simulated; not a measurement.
{"what": "the Cl 2p, Hf 4f, Ti 2p and O 1s XPS lines at a defect", "defect": "interstitial Cl", "place": "2.3 Å from the electrode's outer plane at interface 1", "stack": "amorphous HfO₂ between TiN(001) electrodes with 5.2 more O per nm²", "series": ["XPS lines: Interstitials at interface 1, in a stack of amorphous HfO₂ between TiN(001) electrodes with 5.2 more O per nm², by the element"], "model": "The clean cell has 301 atoms and an area of 116 Å², with sides of 10.8 and 10.8 Å. It repeats the electrode and the oxide with no vacuum, so it's a shorted capacitor with two interfaces, whose outer planes of metal are 20.0 Å apart. The electrode is 5 atomic planes of rock-salt TiN(001). It has r²SCAN's lattice. The oxide has 6 O atoms beyond its formula for each interface. So thin a glass lies partly in layers along the electrodes. In r²SCAN this glass's bands lie about 0.3 eV higher in its middle than near its faces, which a charged defect feels. The learned potential PET-MAD melted the oxide and cooled it over 19 ps to its bulk's density, with springs that kept the electrode whole and the layers from mixing. r²SCAN took the lowest of 3 such stacks, tried 14 local disturbances on it (none of the last round lowered it by over 0.06 eV), and relaxed its atoms and period. It is one model, and a real interface has many structures. A barrier comes from a straight line through the oxide's inner potentials, extended towards the metal, though in a glass they can bend. ", "method": "XPS binding energies by ΔSCF in VASP 6.6.1, with plane waves to 420 eV and PAW potentials, in the meta-GGA r²SCAN, the meta-GGA LAK and the GGA PBEsol, each self-consistent. A binding energy is the total energy with one core electron taken from one atom, less the ground state's, with the atoms held. The valence electrons relax about the hole. The hole is spherical and has no spin, and the other core electrons are frozen, so there are no multiplets, spin–orbit splittings, satellites or widths. The structures were relaxed beforehand in our DFT code's r²SCAN. The runs have the one k-point (¼, ¼, 0), 0.2 eV of Gaussian smearing and no spin. The electron goes to the Fermi level, so the cell stays neutral. The hole's periodic images are removed by this study's own model of a Gaussian charge between grounded plates, with the oxide's calculated optical permittivity. The metal's electrons screen the hole, partly on its own atom, whose gain is counted in the bands within about 1 eV of the Fermi level. Holes are made only in the metal and within about 5.5 Å of it, since in so small a cell a further one and its images can pull the oxide's conduction band down to the Fermi level. The defect has the lowest form that a search found near its site, from starts that were built by rule or proposed by learned potentials. It's named as it was built, and its bonds show what it became. Only a few of the added and near atoms have a hole. Most near ones were picked for a bond to an added atom or for the largest change of their potential in our DFT code, so they aren't typical. The Fermi level sets its charge. Its own images are removed by that model too, with the static permittivity and a charge that is fitted to the far atoms' levels. The PAW files are Cl_GW, Hf_sv_GW, N, O and Ti_sv. Where mixing didn't settle, a run went on by direct minimisation, and any error from FEXCP is that first try's.", "known_errors": "Against measurements, this study's HSE06 values (r²SCAN's at metals) were off on average by 0.32 eV (28.4%) in 55 shifts of atoms at interfaces or defects (with the right sign in 50 of the 51 of 0.3 eV or more), 0.33 eV (12.1%) in 16 shifts between layers (with the right sign in 16 of the 16 of 0.3 eV or more) and 0.42 eV (42% of a typical shift of 1 eV) in 38 lines counted from another element's or from a metal's Fermi level. Our marks are 25% with nine right signs in ten for each of the first two groups, and 0.5 eV for the third. By those, the first misses. Without GeO₂'s values, whose miss led us to change Ge's PAW file, the first group was 0.29 eV (26.6%) off, and the first misses. 49 more measured values have no calculated one. A measured peak's assignment to a bonding is itself often inferred, and some were measured on another shell, as Ga's and Ge's 3d. Of the shifts in the first two groups, O's 12 were 0.50 eV (32.1%) off. As a test of the frozen core, HSE06's shifts between gas molecules were set against all-electron ΔSCF in PySCF: Cl 2p was, on average over 2 shifts, 0.04 eV (4%) too large; Hf 4f was, on average over 3 shifts, 0.29 eV (21%) too large; Ti 2p was, in one shift, 0.29 eV (7%) too large; O 1s was, on average over 15 shifts, 0.02 eV (1%) off. The oxide's binding energies include this model's interface dipole, and are probably too high: against 18 measurements, such stacks' barriers for electrons in our DFT code's HSE06 were 0.8 eV off on average (25%) with oxidised interfaces and 1.3 eV (42%) with stoichiometric ones, mostly too low. In r²SCAN, in two stacks on Ru, a 4 × 4 mesh of k-points lowered the metal's line by 0.12 to 0.13 eV, which can be most of a metal atom's shift, and six of the oxide's by up to 0.06 eV (6% of a shift of 1 eV). In four stacks, twice the area moved eight of the oxide's lines by −0.07 to +0.12 eV. It raised most those whose hole draws part of an electron into the oxide, as happens where the barrier is low. ", "notes": ["With the defect, the added Cl302 has taken the site of O287, which has moved by 3.0 Å; 14 bonds beyond the defect's own atoms have formed or broken, so the changes include a rearrangement of the stack.", "In r²SCAN this glass's bands lie about 0.3 eV higher in its middle than near its faces, which a charged defect feels. "], "conventions": "A shift is positive where the binding energy is higher, and counts from a layer's mean line in the clean stack: Hf 4f and O 1s from that of the amorphous HfO₂ and Ti 2p from that of the electrode. A mean line is that of the layer's regular inner atoms, with their mean initial state and the mean screening of up to three of them. In the oxide they are those 3 to 5.5 Å from the metal, which screens them more than it would a thick film, and so unevenly that this zero is uncertain by a few tenths of an eV. A shift's initial-state part is that of the core's Kohn–Sham level in the ground state, and its final-state part is the rest, which comes from how the hole is screened. Each binding energy is calculated as a difference from the same line in a gas, and put on an absolute scale by the measured Cl 2p₃/₂ at 207.22 eV in HCl (as given in Jolly, Lawrence Berkeley Laboratory report LBL-2565, 1974, on an old scale that is probably about 0.2 eV low), Ti 2p₃/₂ at 465.4 eV in TiCl₄ (as given in Kahk, Faraday Discuss., 236, 364, 2022) and O 1s at 539.9 eV in H₂O (as given in Huang, J. Chem. Theory Comput., 20, 7990, 2024). A shift uses no measured value. Bader charges are our DFT code's, in r²SCAN, without the hole. Atoms keep their numbers in the clean stack. A depth counts from the plane that divides two layers, which an interface's own atoms can lie on either side of. Added atoms follow the last. A change is an atom's binding energy with the defect, less its own in the clean stack. Places in Å count from the defect's centre, with z across the layers.", "mean_lines_of_the_clean_stack": [{"line": "Ti 2p", "layer": "electrode", "inner_atoms": 13, "of_which_a_hole_counts_in_the_mean": 1, "shift_eV": "the zero", "Ti 2p₃/₂ binding energy from the Fermi level, eV": {"r²SCAN": 455.06, "LAK": 454.93, "PBEsol": 455.51}, "standard_deviation_of_their_initial_state_shifts_in_PBEsol_eV": 0.03}, {"line": "Hf 4f", "layer": "amorphous HfO₂", "inner_atoms": 15, "of_which_a_hole_counts_in_the_mean": 3, "shift_eV": "the zero", "Hf 4f binding energy from the Fermi level, less that of gaseous HfF₄ from the vacuum, eV": {"r²SCAN": -8.79, "LAK": -8.65, "PBEsol": -8.79}, "standard_deviation_of_their_initial_state_shifts_in_PBEsol_eV": 0.24, "part of the line that is screening by the other layers, in the continuum model, eV": -0.33}, {"line": "O 1s", "layer": "amorphous HfO₂", "inner_atoms": 31, "of_which_a_hole_counts_in_the_mean": 3, "shift_eV": "the zero", "O 1s binding energy from the Fermi level, eV": {"r²SCAN": 530.04, "LAK": 530.01, "PBEsol": 530.18}, "standard_deviation_of_their_initial_state_shifts_in_PBEsol_eV": 0.27, "part of the line that is screening by the other layers, in the continuum model, eV": -0.31}], "the_same_atoms_in_the_clean_stack": [{"atom": "Hf199", "place": "3.3 Å into the amorphous HfO₂ from the electrode's outer plane at interface 1", "bonds_angstrom": {"O209": 2.072, "O145": 2.215, "O287": 2.224, "O293": 2.229, "O236": 2.243, "O265": 2.248, "O294": 2.328, "O188": 2.416}, "bader_charge": 2.76, "Hf 4f shift, eV": {"r²SCAN": 0.61, "LAK": 0.61, "PBEsol": 0.57}, "parts_of_PBEsol's_shift_eV": {"initial_state": 0.76, "final_state": -0.19}, "Hf 4f binding energy from the Fermi level, less that of gaseous HfF₄ from the vacuum, eV": {"r²SCAN": -8.18, "LAK": -8.04, "PBEsol": -8.22}, "its_gain_of_electrons_with_the_hole_in_r²SCAN": 0.27}, {"atom": "Ti129", "place": "0.4 Å outside the electrode's outer plane at interface 1", "bonds_angstrom": {"O287": 1.729, "N122": 2.109, "N111": 2.136, "N121": 2.161, "N127": 2.252, "N99": 2.579}, "bader_charge": 2.05, "Ti 2p shift, eV": {"r²SCAN": 0.86, "LAK": 0.9, "PBEsol": 0.73}, "parts_of_PBEsol's_shift_eV": {"initial_state": 0.23, "final_state": 0.5}, "Ti 2p₃/₂ binding energy from the Fermi level, eV": {"r²SCAN": 455.92, "LAK": 455.83, "PBEsol": 456.23}}, {"atom": "O294", "place": "2.1 Å into the amorphous HfO₂ from the electrode's outer plane at interface 1", "bonds_angstrom": {"Ti116": 1.875, "Hf266": 2.07, "Hf199": 2.328}, "bond_angles_degrees": [97, 124, 131], "bader_charge": -1.25, "O 1s shift, eV": {"r²SCAN": 0.14, "LAK": 0.17, "PBEsol": 0.11}, "parts_of_PBEsol's_shift_eV": {"initial_state": 0.64, "final_state": -0.53}, "O 1s binding energy from the Fermi level, eV": {"r²SCAN": 530.17, "LAK": 530.18, "PBEsol": 530.29}, "its_gain_of_electrons_with_the_hole_in_r²SCAN": 0.0}], "with_the_defect": [{"place": "2.3 Å into the amorphous HfO₂ from the electrode's outer plane at interface 1", "new_bonds_angstrom": {"Ti116–O287": 1.94, "Ti126–O287": 1.91, "Ti129–Cl302": 2.43, "O152–Hf256": 2.46, "Hf159–O175": 2.56, "Hf164–O265": 2.41, "O183–Hf273": 2.43, "Hf199–Cl302": 2.64, "Hf266–O268": 2.56}, "broken_bonds_angstrom": {"N82–Ti116": 2.79, "N92–Ti126": 2.84, "Ti129–O287": 3.82, "O152–Hf218": 3.22, "Hf164–O192": 3.55, "O188–Hf199": 2.9, "Hf199–O265": 3.36}, "atoms_with_a_hole": [{"atom": "Cl302", "which": "added", "place": "2.3 Å into the amorphous HfO₂ from the electrode's outer plane at interface 1", "bonds_angstrom": {"Ti129": 2.427, "Hf199": 2.636}, "bond_angles_degrees": [119], "bader_charge": -0.69, "Cl 2p₃/₂ binding energy from the Fermi level, eV": {"r²SCAN": 198.24, "LAK": 198.37, "PBEsol": 198.22}, "its_gain_of_electrons_with_the_hole_in_r²SCAN": -0.01}, {"atom": "Hf199", "which": "bonded to the added Cl", "place": "3.5 Å into the amorphous HfO₂ from the electrode's outer plane at interface 1", "bonds_angstrom": {"O209": 2.033, "O287": 2.05, "O236": 2.06, "O293": 2.157, "O145": 2.322, "O294": 2.379, "Cl302": 2.636}, "bader_charge": 2.7, "Hf 4f shift, eV": {"r²SCAN": 0.25, "LAK": 0.27, "PBEsol": 0.2}, "parts_of_PBEsol's_shift_eV": {"initial_state": 0.34, "final_state": -0.14}, "Hf 4f binding energy from the Fermi level, less that of gaseous HfF₄ from the vacuum, eV": {"r²SCAN": -8.54, "LAK": -8.38, "PBEsol": -8.58}, "its_gain_of_electrons_with_the_hole_in_r²SCAN": 0.2, "change_eV": {"r²SCAN": -0.35, "LAK": -0.34, "PBEsol": -0.37}, "parts_of_PBEsol's_change_eV": {"initial_state": -0.43, "final_state": 0.06}}, {"atom": "Ti129", "which": "bonded to the added Cl", "place": "in the electrode's outer plane at interface 1", "bonds_angstrom": {"N111": 2.054, "N122": 2.057, "N99": 2.06, "N127": 2.094, "N121": 2.164, "Cl302": 2.427}, "bader_charge": 1.99, "Ti 2p shift, eV": {"r²SCAN": 0.67, "LAK": 0.73, "PBEsol": 0.52}, "parts_of_PBEsol's_shift_eV": {"initial_state": 0.4, "final_state": 0.12}, "Ti 2p₃/₂ binding energy from the Fermi level, eV": {"r²SCAN": 455.73, "LAK": 455.66, "PBEsol": 456.03}, "change_eV": {"r²SCAN": -0.19, "LAK": -0.18, "PBEsol": -0.2}, "parts_of_PBEsol's_change_eV": {"initial_state": 0.17, "final_state": -0.37}}, {"atom": "O294", "which": "3.0 Å from the defect's centre", "place": "2.3 Å into the amorphous HfO₂ from the electrode's outer plane at interface 1", "bonds_angstrom": {"Ti116": 1.896, "Hf266": 1.976, "Hf199": 2.379}, "bond_angles_degrees": [101, 102, 156], "bader_charge": -1.22, "O 1s shift, eV": {"r²SCAN": -0.36, "LAK": -0.35, "PBEsol": -0.36}, "parts_of_PBEsol's_shift_eV": {"initial_state": 0.15, "final_state": -0.51}, "O 1s binding energy from the Fermi level, eV": {"r²SCAN": 529.68, "LAK": 529.67, "PBEsol": 529.83}, "its_gain_of_electrons_with_the_hole_in_r²SCAN": 0.0, "change_eV": {"r²SCAN": -0.5, "LAK": -0.52, "PBEsol": -0.46}, "parts_of_PBEsol's_change_eV": {"initial_state": -0.49, "final_state": 0.03}}], "near_atoms_angstrom": {"Cl302": [0.0, 0.0, 0.0], "Ti129": [-0.06, -0.03, -2.43], "Hf199": [-1.01, 2.07, 1.29], "O212": [0.06, -2.05, 2.16], "O188": [1.21, 2.74, -0.46], "O294": [-2.81, 1.16, 0.02], "O145": [0.39, 1.08, 2.86], "O192": [2.56, -1.71, -0.53], "N121": [2.05, 0.43, -2.44], "N111": [-2.08, -0.4, -2.42], "N122": [-0.43, 1.99, -2.52], "N127": [0.38, -2.08, -2.49], "O220": [-1.7, -2.81, -0.42], "O209": [-2.11, 0.81, 2.45], "O216": [2.89, -0.37, 1.62], "O287": [-1.48, 2.95, -0.5], "Ti116": [-2.41, 1.77, -1.73]}, "PBEsol's initial-state changes of the near atoms' lines, with no hole, eV": {"Ti129 2p": 0.17, "Hf199 4f": -0.43, "O212 1s": 0.09, "O188 1s": 0.0, "O294 1s": -0.49, "O145 1s": -0.05, "O192 1s": -0.5, "N121 1s": -0.01, "N111 1s": 0.06, "N122 1s": -0.14, "N127 1s": -0.05, "O220 1s": 0.03, "O209 1s": 0.0, "O216 1s": 0.08, "O287 1s": -0.03, "Ti116 2p": 0.36}}], "agreement_of_the_functionals_on_the_changes": {"margin": 0.1, "all methods": {"on_each_atom's_sign": {"agree": 3, "disagree": 0}, "on_each_pair's_order": {"agree": 2, "disagree": 0, "too_close_to_tell": 1}}, "LAK against r²SCAN": {"on_each_atom's_sign": {"agree": 3, "disagree": 0}, "on_each_pair's_order": {"agree": 3, "disagree": 0}, "mean_difference": 0.0, "mean_absolute_difference_as_percent_of_the_mean_size": 3.8, "mean_absolute_difference_in_changes_between_atoms_as_percent_of_their_mean_size": 9.7}, "PBEsol against r²SCAN": {"on_each_atom's_sign": {"agree": 3, "disagree": 0}, "on_each_pair's_order": {"agree": 2, "disagree": 0, "too_close_to_tell": 1}, "mean_difference": 0.00333, "mean_absolute_difference_as_percent_of_the_mean_size": 6.7, "mean_absolute_difference_in_changes_between_atoms_as_percent_of_their_mean_size": 19.4}}, "median minutes for one hole on 32 CPUs, with each functional starting from the last one's orbitals": {"PBEsol": 15.4, "r²SCAN": 12.2, "LAK": 12.8}, "run_times": ["single points of the ground state in VASP, in PBEsol, then r²SCAN, then LAK, 2 runs (301 to 302 atoms): 1,748 to 3,814 s each on 32 vCPUs (AMD EPYC).", "single points with a core hole in VASP, in PBEsol, then r²SCAN, then LAK, 14 runs (301 to 302 atoms): 1,341 to 3,465 s each on 32 vCPUs (AMD EPYC, Intel Xeon)."]}